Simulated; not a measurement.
{"formula": "CsIF6", "space_group": "R-3", "property": "refractive index and optical absorption", "method": {"name": "r²SCAN with spin–orbit coupling, by independent particles, with the shift that would give HSE06's gap without the coupling, and without excitons, local fields or phonons", "program": "dft", "known_error": "In our tests it missed 15 measured gaps of compounds of Tl, Pb or Bi by 0.4 eV on average, mostly too low, and eight refractive indices were 4% too high."}, "notes": ["Each transition is smeared by 0.1 eV, which limits how well an onset is placed.", "The onsets rest on HSE06's gap, which is too narrow in such halides, and leave out excitons, which lower a real edge and so take back part of that error. In our tests on five, that gap lay from 1.5 eV under the measured edge of absorption to 0.3 above it.", "The remaining notes are on the crystal's structure and ground state.", "The gap of a halide in r²SCAN is typically 25 to 35% too narrow, by our tests.", "With spin–orbit coupling a gap in r²SCAN is usually too narrow, so it needn't be nearer the real one than the gap without."], "structure": {"cell": {"a": 7.993, "c": 8.201}, "sites": [["Cs", "3a", 0, 0, 0], ["I", "3b", 0, 0, 0.5], ["F", "18f", 0.0512, 0.2216, 0.645]], "relaxed_in": "r²SCAN", "starting_structure": "a calculated one from the Alexandria database"}, "values": {"refractive_index_at_long_wavelengths": 1.65, "electronic_permittivity": 2.73, "refractive_index_at_589_nm": 1.69, "refractive_index_at_589_nm_by_polarisation": {"across c": 1.68, "along c": 1.69}, "birefringence_at_long_wavelengths": 0.011, "birefringence_at_589_nm": 0.008, "abbe_number": 25, "onset_of_direct_absorption_at_1_per_μm_eV": 4.86, "onset_above_band_gap_eV": 0.0, "onset_of_direct_absorption_at_10_per_μm_eV": 4.86, "direct_absorption_at_589_nm_per_μm": 0, "efficiency_of_an_ideal_solar_cell_0.5_μm_thick_by_direct_absorption_percent": 0.0}, "ground_state": {"method": "r²SCAN", "program": "dft", "energy_above_hull_meV_per_atom": 13, "magnetic_order": "none"}, "notes_on_the_results": {"notes": ["Every transition is moved up by 0.88 eV, which without the coupling would make the least direct gap 5.29 eV, as in HSE06. The coupling narrows r²SCAN's least direct gap by 0.43 eV, to 3.99 eV, which the shift makes 4.86 eV. It narrows r²SCAN's band gap by 0.43 eV, and the same change turns the 5.29 eV in HSE06 into 4.86 eV.", "Up to 12 eV, the mean ε₂, smoothed by 0.1 eV, has 6 peaks, of which the lowest in energy and the most prominent are 4.4 at 5.0 eV, 4.3 at 5.9 eV, 4.7 at 8.8 eV and 4.9 at 9.8 eV.", "Without the coupling, by the same functional and shift, absorption would reach 1 per μm at 5.29 eV, which is at its band gap of 5.29 eV; the index at 589 nm would be 1.68; the Abbe number would be 26.7; a film's efficiency would be 0.0%."]}, "run_times": {"this_property": ["r²SCAN single point (8 atoms, 81 k-points): 5 s on 4 vCPUs (Intel Xeon).", "HSE06 single point with band energies (8 atoms, 54 k-points, bands at 3 k-points): 17 s on 16 vCPUs (Intel Xeon).", "r²SCAN+SOC single point with band energies (8 atoms, 81 k-points, with a search for the band edges over many further k-points): 10 s on 16 vCPUs (Intel Xeon).", "r²SCAN+SOC single point with independent-particle optics (8 atoms, 100 k-points, 6,400-point k-mesh for the optics, 130 bands): 9.2 min on 16 vCPUs (Intel Xeon).", "r²SCAN single point with independent-particle optics (8 atoms, 100 k-points, 6,400-point k-mesh for the optics, 65 bands): 26 s on 16 vCPUs (AMD EPYC).", "r²SCAN single point with independent-particle optics (8 atoms, 128 k-points, 65 bands, k·p interpolation between the k-points): 25 s on 4 vCPUs (Intel Xeon).", "Together these used 2.7 vCPU-hours."]}}